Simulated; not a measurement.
{"formula": "Sm3CuSiS7", "space_group": "P6_3", "property": "lattice thermal conductivity", "of": {"temperature_K": 600}, "method": {"name": "the phonons' Boltzmann equation with three-phonon, four-phonon and isotope scattering, and wave-like tunnelling between branches, on forces from r²SCAN", "program": "Our DFT code, phono3py 4.13 and FourPhonon 1.3, with our own scripts for the force constants", "known_error": "In our test of r²SCAN near 300 K on 44 crystals that are bonded in three dimensions, it lay typically 13% above single crystals' measured values and 50% above polycrystals', and one in ten was off by a factor of 2."}, "notes": ["The crystal is taken as perfectly ordered, and any mixing of its elements on one kind of site, as in a solid solution, would usually lower the conductivity, and greatly if their masses differ widely.", "The conductivity is a mean over directions, for the perfect lattice as it is at 0 K, whether or not that survives to this temperature.", "The force constants were fitted to the forces in 58 randomly displaced supercells, with Born charges found by perturbation theory in our DFT code with r²SCAN.", "The strongest bonds set the cubic forces' share, which says little of a loosely held atom.", "The carriers' medians are weighted by the heat that each mode carries, and that of the free path needn't be the product of the other two. These medians follow whichever modes still carry the heat, so more scattering can raise them.", "Branches are counted from the lowest at each wavevector.", "The phonons' mesh has 275 wavevectors, and a listed mode's share of the heat is that of all its equivalent wavevectors together. The modes nearest Γ also stand for the longer waves that the mesh misses, so their shares, and those of the lowest frequencies, depend on the mesh.", "Tunnelling between branches is in the conductivity, and is left out of the shares of the heat and of the medians.", "The 4f levels of Sm, which scatter phonons and hold heat in a real crystal, are left out.", "An element's sites are numbered in the order in which the structure lists them.", "Wavevectors q are in the reciprocal axes of the conventional cell.", "Our tests of these vibrations against measurement had no crystal with a partly filled 4f shell in the core.", "The remaining notes are on the crystal's structure and ground state.", "Sm is calculated as trivalent, with its 4f electrons held in the core, so their moment and levels are left out. Its PAW file is pslibrary's, regenerated with an added f projector that was set by agreement with VASP.", "Sm's empty 4f level may really lie below the conduction band, and narrow the gap.", "r²SCAN puts Cu's and Ag's filled d levels too high, so such a compound's gap is typically 0.6 to 1.1 eV too narrow, and can close."], "structure": {"cell": {"a": 10.063, "c": 5.738}, "sites": [["Sm", "6c", 0.1257, 0.357, 0], ["Cu", "2a", 0, 0, 0.47], ["Si", "2b", "1/3", "2/3", 0.5881], ["S", "2b", "1/3", "2/3", 0.2222], ["S", "6c", 0.0892, 0.253, 0.4813], ["S", "6c", 0.1106, 0.5866, 0.7327]], "relaxed_in": "r²SCAN", "starting_structure": "a calculated one from the Materials Project"}, "values": {"conductivity_W_per_m_K": 1.3, "conductivity_by_axis_W_per_m_K": {"a": 1.2, "b": 1.2, "c": 1.6}, "isotopically_pure_conductivity_W_per_m_K": 1.3, "conductivity_in_100_nm_grains_W_per_m_K": 1.0, "conductivity_by_axis_within_one_100_nm_grain_W_per_m_K": {"a": 0.93, "b": 0.93, "c": 1.3}, "frequency_below_which_heat_is_carried_in_100_nm_grains_cm-1": {"50%": 44, "90%": 116}, "percent_of_heat_by_the_lowest_three_branches_in_100_nm_grains": 73, "lattice_thermal_diffusivity_mm2_per_s": 0.68, "isochoric_heat_capacity_MJ_per_m3_K": 1.92, "heat_carriers": {"median_free_path_nm": 21, "median_speed_km_per_s": 2.5, "median_lifetime_ps": 7.8, "percent_of_heat_capacity_that_carries_half_the_heat": 0.41}, "frequency_below_which_heat_is_carried_cm-1": {"50%": 41, "90%": 105}, "percent_of_heat_by_frequency_cm-1": {"0 to 20": 5, "20 to 40": 43, "40 to 60": 29, "60 to 80": 10, "80 to 100": 3, "100 to 120": 3, "120 to 140": 2, "140 to 160": 1, "over 160": 5}, "percent_of_heat_by_branch": {"1": 25, "2": 30, "3": 24, "4": 4, "5": 2, "6": 2, "7 to 72": 14}, "modes_that_carry_the_most_heat": [{"branch": 3, "at": "q = (1/5, 0, 1/11)", "equivalent_wavevectors": 12, "frequency_cm-1": 45, "speed_km_per_s": 4.4, "lifetime_ps": 8.0, "percent_of_heat": 8.2}, {"branch": 3, "at": "q = (1/5, 0, 0)", "equivalent_wavevectors": 6, "frequency_cm-1": 38, "speed_km_per_s": 4.5, "lifetime_ps": 10, "percent_of_heat": 7.1}, {"branch": 2, "at": "q = (1/5, 0, 1/11)", "equivalent_wavevectors": 12, "frequency_cm-1": 26, "speed_km_per_s": 2.7, "lifetime_ps": 18, "percent_of_heat": 6.9}, {"branch": 2, "at": "q = (1/5, 0, 0)", "equivalent_wavevectors": 6, "frequency_cm-1": 22, "speed_km_per_s": 2.7, "lifetime_ps": 23, "percent_of_heat": 5.7}, {"branch": 1, "at": "q = (1/5, 0, 0)", "equivalent_wavevectors": 6, "frequency_cm-1": 21, "speed_km_per_s": 2.7, "lifetime_ps": 21, "percent_of_heat": 5.2}, {"branch": 1, "at": "q = (1/5, 0, 1/11)", "equivalent_wavevectors": 12, "frequency_cm-1": 25, "speed_km_per_s": 2.5, "lifetime_ps": 14, "percent_of_heat": 4.8}, {"branch": 3, "at": "q = (0, 0, 1/11)", "equivalent_wavevectors": 2, "frequency_cm-1": 25, "speed_km_per_s": 4.6, "lifetime_ps": 23, "percent_of_heat": 3.6}, {"branch": 2, "at": "q = (0, 0, 1/11)", "equivalent_wavevectors": 2, "frequency_cm-1": 15, "speed_km_per_s": 2.7, "lifetime_ps": 44, "percent_of_heat": 2.4}], "heat_capacity_weighted_anharmonic_linewidth_percent_of_frequency": 3.9, "that_linewidth_without_four_phonon_scattering_percent": 2.4, "cubic_forces_at_classical_thermal_displacements_percent_of_harmonic": 24, "four_phonon_percent_of_heat_carrying_phonons_scattering": 9, "tunnelling_percent_of_conductivity": 17}, "ground_state": {"method": "r²SCAN", "program": "our DFT code", "energy_above_hull_meV_per_atom": 0, "magnetic_order_without_4f_moments": "none"}, "notes_on_the_results": {"notes": ["The conductivity would be 9% higher without four-phonon scattering, and unchanged in the relaxation-time approximation.", "Our own correction for the longest sound waves, which phono3py's mesh samples poorly, gives 15% of the conductivity.", "The grains' walls are taken to scatter every phonon. The conductivity in grains includes 0.22 W/(m K) of tunnelling, which was calculated again with the walls' scattering added to the modes' widths. The values by axis within one grain include tunnelling.", "Tunnelling isn't calculated again for the mean values without four-phonon scattering and with one isotope of each element, but is held at 0.22 W/(m K).", "By the fitted force constants, the lowest optical mode at Γ is 52 cm⁻¹, moving the atoms mostly perpendicular to c, with 80% of its kinetic energy on Sm and 14% on S (11% on S2); and the lowest mode of the waves that double the cell, at M, is 45 cm⁻¹, moving the atoms mostly perpendicular to c, with 68% of its kinetic energy on Sm and 21% on S (13% on S2). A mode can be low because its atoms are heavy, so these shares needn't show which atom is held most loosely.", "A separate calculation of its harmonic spectrum, by frozen waves, found no imaginary mode at its own wavevectors."]}, "run_times": {"this_property": ["Drawing of randomly displaced supercells: 2 s on 4 vCPUs (AMD EPYC).", "Our DFT code, r²SCAN single point, 62 runs: from 11 s (72 atoms, 3 k-points) to 65 s (120 atoms, 9 k-points) on 16 vCPUs (AMD EPYC), summing to 30 min.", "Our DFT code, r²SCAN DFPT permittivity and Born charges with their ground state (24 atoms, 45 k-points, 288-point k-mesh for the field's response in a reduced basis): 9.2 min on 16 vCPUs (AMD EPYC).", "phono3py and FourPhonon, phonon Boltzmann transport with three-phonon scattering and randomly sampled four-phonon processes, after a fit of force constants to given forces (24 atoms, 275 three-phonon q-points): 3.9 min on 16 vCPUs (Intel Xeon).", "Together these used 11 vCPU-hours."]}}